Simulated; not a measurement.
{"formula": "AgPb2TeO6", "space_group": "R3", "property": "Bader charges", "method": {"name": "r²SCAN, with Bader's analysis of the density", "program": "our DFT code", "known_error": "In our tests on over 100 crystals, our DFT code's and VASP's mean charges of an element differed by 0.01 e in the median, and by about 0.3 e at most, in perchlorates, where our DFT code's match a calculation with all the electrons."}, "notes": ["Sites are numbered by element in the order of the structure's list, and are given only where an element's atoms differ by 0.05 e or more.", "A Bader charge is not an oxidation state: in a salt it's usually smaller, and in an alloy it also counts how the atoms share the space.", "Our own script averages the atoms' charges, and gives any maximum of the density on a bond between two like atoms of a non-metal or metalloid to those atoms.", "Electrons between the atoms, as in an electride, count as an atom's unless the density has a maximum there.", "The values leave out spin–orbit coupling.", "The remaining notes are on the crystal's structure and ground state.", "Without a U, r²SCAN can turn an insulating oxide or halide with moments into a metal.", "r²SCAN can give a metal moments that are too large, or that the real one lacks, and can choose the wrong order."], "caution": "The crystal's structure or ground state is in some doubt; see the notes after the results.", "values": {"mean_charges_e": {"Ag": 0.78, "Pb": 1.53, "Te": 3.3, "O": -1.19}, "charges_of_unlike_sites_e": {"Pb1": 1.45, "Pb2": 1.62, "O1": -1.16, "O2": -1.22}, "mean_basin_volumes_Å3": {"Ag": 17.6, "Pb": 20.4, "Te": 9.0, "O": 13.4}}, "structure": {"cell": {"a": 5.868, "c": 14.86}, "sites": [["Ag", "3a", 0, 0, 0], ["Pb", "3a", 0, 0, 0.2543], ["Pb", "3a", 0, 0, 0.7696], ["Te", "3a", 0, 0, 0.4772], ["O", "9b", -0.0231, 0.73, 0.3918], ["O", "9b", 0.0229, 0.4343, 0.2113]], "relaxed_in": "r²SCAN", "starting_structure": "a calculated one from the Alexandria database"}, "ground_state": {"method": "r²SCAN", "program": "our DFT code", "energy_above_hull_meV_per_atom": 81, "magnetic_order": "ferromagnetic", "kind_of_order_is_decided_in_this_method": false}, "notes_on_the_results": {"notes": ["The remaining notes are on the crystal's structure and ground state.", "The crystal's relaxation moved far from the starting structure.", "The magnetic order is undecided, since the lowest states are too close to rank with confidence."]}, "run_times": {"this_property": ["Our DFT code, r²SCAN single point with Bader charges (10 atoms, 784 k-points, spin-polarised): 61 s on 16 vCPUs (Intel Xeon)."]}}